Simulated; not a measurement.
{"formula": "NiPt5", "space_group": "Cmmm", "property": "relaxed structure and formation energy", "method": {"name": "r²SCAN", "program": "our DFT code", "known_error": "On magnetic metals in our tests, it missed measured formation enthalpies by 0.08 eV per atom and volumes by 2% on average. Its competing phases and elements may have used any of our builds. Put on one zero, their energies agreed within 0.13 meV per atom in nine of ten, but about one magnetic run in fifty ended in another state."}, "notes": ["A learned potential took the relaxation's first steps, and DFT finished it. No distortion of lower symmetry was looked for, except any that an order of spins or orbitals brings, so the crystal may be unstable against one.", "The values with spin–orbit coupling rest on a further run, with no atom moved and the spins started along c. All the others leave it out. In our tests on six compounds, our DFT code and VASP differed by 0.01 eV per atom on average in the coupling's effect on the formation energy.", "The hull is built from a list of measured and predicted phases of these elements, in the same method. Most of those were relaxed by a learned potential and then loosely by DFT, which in a few left the potential's cell as it was.", "In our tests the cohesive energies of 22 transition metals missed by 0.4 eV per atom on average, and a compound carries its elements' errors in proportion.", "The states at the Fermi level are averaged over about 0.1 eV.", "A label such as Pt1 counts that element's sites, in the structure's order.", "The formation energy is relative to ferromagnetic fcc Ni and fcc Pt.", "r²SCAN can give a metal moments that are too large, or that the real one lacks, and can choose the wrong order."], "caution": "Some of these results are doubtful; see the notes after them.", "values": {"formation_energy_eV_per_atom": -0.026, "energy_above_hull_meV_per_atom": 44, "cohesive_energy_eV_per_atom": 5.54, "band_gap_eV": 0.0, "states_at_fermi_level_per_eV_per_atom": 0.74, "unenhanced_sommerfeld_coefficient_mJ_per_K2_per_mol_of_atoms": 1.74, "density_g_per_cm3": 19.15, "volume_Å3_per_atom": 14.94, "magnetic_order": "antiferromagnetic", "kind_of_order_is_decided_in_this_method": true, "net_moment_μB_per_formula_unit": 0.0, "formation_energy_with_spin_orbit_eV_per_atom": -0.009, "band_gap_with_spin_orbit_eV": 0.0, "states_at_fermi_level_with_spin_orbit_per_eV_per_atom": 0.78, "dimensions_of_bonding": 3, "is_polar": false, "nearest_neighbours_Å": {"Ni–Pt": 2.61, "Pt–Pt": 2.7}, "neighbours": {"Ni": "8 Pt (4 at 2.61 and 4 at 2.71 Å) and 2 Ni at 2.71 Å", "Pt1": "6 Pt (4 at 2.70 and 2 at 2.71 Å) and 4 Ni at 2.71 Å", "Pt2": "2 Ni at 2.61 Å and 8 Pt (6 at 2.71 and 2 at 2.93 Å)", "Pt3": "10 Pt (2 at 2.70, 6 at 2.71 and 2 at 2.74 Å)"}, "lowest_mixture_of_other_formulas": [{"formula": "Ni2Pt7", "space_group": "P-31m", "share_of_atoms": 0.75, "formation_energy_eV_per_atom": -0.093, "structure_is_from": "Alexandria"}, {"formula": "Pt", "share_of_atoms": 0.25}], "energy_above_that_mixture_meV_per_atom": 44}, "structure": {"cell": {"a": 2.706, "b": 14.102, "c": 4.699}, "sites": [["Ni", "2a", 0, 0, 0], ["Pt", "2c", 0.5, 0, 0.5], ["Pt", "4i", 0, 0.342, 0], ["Pt", "4j", 0, 0.1655, 0.5]], "relaxed_in": "r²SCAN", "before_relaxation": {"source": "a calculated one from the Alexandria database", "space_group": "Amm2", "cell": {"a": 4.65, "b": 2.744, "c": 14.244}, "sites": [["Ni", "2a", 0, 0, 0], ["Pt", "2a", 0, 0, 0.3399], ["Pt", "2a", 0, 0, 0.6599], ["Pt", "2b", 0.5, 0, 0.1112], ["Pt", "2b", 0.5, 0, 0.4472], ["Pt", "2b", 0.5, 0, 0.779]]}}, "notes_on_the_results": {"notes": ["In a separate calculation of its elastic constants at 0 K, a strain lowered the structure's energy, so it came out mechanically unstable. These values are for it undistorted.", "The crystal's relaxation moved far from the starting structure.", "The crystal's relaxation began in space group Amm2 with 6 atoms in the primitive cell, and ended within 0.03 Å of the higher symmetry of space group Cmmm.", "Another structure of this formula, one from Alexandria in space group Cmmm too but with its atoms arranged differently, lies 44 meV per atom below the crystal. That structure has a formation energy of −0.070 eV per atom and 14.7 Å³ per atom, and is listed with 6 atoms in its primitive cell. On its own mesh of k-points, that structure's gap is zero in r²SCAN."]}, "run_times": {"relaxation_and_ground_state": ["The learned potential PET-OMat, first guess at the structure, which DFT may not use (6 atoms): 13 s on 4 vCPUs (AMD EPYC).", "Our DFT code, r²SCAN single point, 5 runs (6 atoms): from 15 s (135 k-points, spin-polarised) to 44 s (800 k-points, spin-polarised, light settings) on 4 vCPUs (AMD EPYC), summing to 2.5 min.", "Our DFT code, r²SCAN single point, 7 runs (spin-polarised, light settings): from 12 s (12 atoms, 240 k-points) to 94 s (24 atoms, 200 k-points) on 16 vCPUs (AMD EPYC), summing to 4.1 min.", "Our DFT code, r²SCAN relaxation, 6 runs (spin-polarised): from 19 s (6 atoms, 450 k-points, 4 steps) to 42 s (6 atoms, 972 k-points, 6 steps) on 16 vCPUs (AMD EPYC), summing to 3.0 min.", "Our DFT code, r²SCAN single point with band energies (12 atoms, 486 k-points, bands at 219 k-points, spin-polarised): 51 s on 16 vCPUs (AMD EPYC).", "Our DFT code, r²SCAN single point with density of states (12 atoms, 120 k-points, 960-point k-mesh for the density of states, spin-polarised): 29 s on 16 vCPUs (AMD EPYC).", "Our DFT code, r²SCAN+SOC single point with density of states (12 atoms, 120 k-points, 960-point k-mesh for the density of states): 80 s on 16 vCPUs (AMD EPYC).", "Together these used 2.8 vCPU-hours."]}}